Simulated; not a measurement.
{"formula": "NaNO2", "space_group": "Imm2", "property": "the thermal expansion, the Grüneisen parameter, and the volume and bulk modulus when warm", "method": {"name": "quasi-harmonic phonons, starting from the crystal as relaxed in r²SCAN", "program": "The DFT code; the learned potential PET-OMAD; the learned potential PET-MAD; the learned potential PET-OMat", "settings": {"functional": "PBEsol", "axes": false}, "run_in": "PBEsol", "by_quantity": ["bulk modulus: PBEsol, Reuss's bound at 300 K, on the crystal relaxed again in that", "Grüneisen parameter: PBEsol, quasi-harmonic to first order, at 300 K, on the crystal relaxed again in that", "heat capacity: PBEsol, quasi-harmonic to first order, at constant pressure, with the electrons' part, if any, at 300 K, on the crystal relaxed again in that", "linear thermal expansion: PBEsol, quasi-harmonic to first order, at 300 K, on the crystal relaxed again in that; a mean over directions"], "in_general": "Phonons at a few wavevectors are calculated with the crystal pulled and pushed, after relaxing it in the chosen functional. Grüneisen's relation gives the expansion, at the volume of 0 K. Further anharmonicity and magnetic disorder are left out. For 50 simple crystals at 300 K, PBEsol and r²SCAN were typically 5–10% off measurement, and one time in ten a quarter off (Adachi, 2009; Corruccini and Gniewek, 1961; others). The DFT code gives the forces and stresses. Our own scripts take the compliance and the phonons by finite differences, and sum over the modes. Learned potentials, on structures that they relaxed, usually guide the choice of wavevectors and swelling.", "caveats": ["Learned potentials only chose its wavevectors and screened its stability.", "This first-order formula was chosen here over the full quasi-harmonic one because it matched measured expansions better, and this crystal may have been among those compared."]}, "caution": "Some of these results are doubtful; see the notes after them.", "values": {"mean_linear_thermal_expansion_at_300_K_by_PBEsol_in_10⁻⁶/K": 51.5, "mean_linear_thermal_expansion_from_300_to_1000_K_by_PBEsol_in_10⁻⁶/K": null, "mean_Grüneisen_parameter_at_300_K_by_PBEsol": 1.5, "thermal_pressure_coefficient_at_300_K_by_PBEsol_in_MPa/K": 3.44, "Reuss_bulk_modulus_at_300_K_by_PBEsol_in_GPa": "18.8 (and 24.2 at 0 K without vibrations)", "heat_capacity_at_constant_pressure_at_300_K_by_PBEsol_in_J/(K·mol_of_atoms)": 20.1, "volume_at_300_K_with_vibrations_by_PBEsol_in_Å³_per_atom": "14.03 (and 13.32 without them)", "mean_linear_thermal_expansion_at_300_K_in_the_full_quasi-harmonic_approximation_by_PBEsol_in_10⁻⁶/K": null, "share_of_the_positive_part_of_the_expansion_at_300_K_that_modes_with_a_negative_Grüneisen_parameter_cancel_by_PBEsol_in_%": 3}, "structure": {"cell": {"a": 3.488, "b": 5.389, "c": 5.514}, "sites": [["Na", "2a", 0, 0, 0], ["N", "2a", 0, 0, 0.4639], ["O", "4d", 0, 0.1959, 0.5875]], "relaxed_in": "r²SCAN", "starting_structure": "a measured one from the Crystallography Open Database"}, "notes_on_the_results": {"notes": ["Thermal expansion, quasi-harmonic to first order, in the DFT code with PBEsol, after relaxing the crystal again in that method, to 13.32 Å³ per atom. The phonons are frozen waves at 4 special wavevectors, in supercells of up to 8 atoms, with the crystal pulled and pushed by up to 0.8%. The wavevectors were chosen by the learned potentials PET-OMAD and PET-MAD, which give 59.5 and 41.8 × 10⁻⁶/K for the mean coefficient, on structures that the potentials relaxed and DFT didn't. In our tests such a set typically missed a denser one's mean coefficient by 1%, and one time in ten by 4%.", "At 300 K the mean linear coefficient is 51.5 × 10⁻⁶/K. The mean coefficient is 37.5 at 100 K, 48.8 at 200 K and 52.7 at 400 K. By 500 K its mean length has changed by over 1.7%, beyond which this first-order theory isn't trusted. At face value, and if the crystal stays solid, it gives 53.2 at 500 K, 53.8 at 700 K, 54.2 at 1000 K, 54.4 at 1300 K and an average of 53.5 from 300 to 1000 K, which isn't counted as a result. The modes and the stiffness are kept as at 0 K, so a real crystal's coefficient usually rises further when hot.", "At 300 K the coefficient is the mean Grüneisen parameter, 1.50, times the heat capacity, 2.30 J/(K cm³), over three times the bulk modulus, 22.3 GPa by Reuss's bound, all at the volume that zero-point motion gives at 0 K. The first two multiply to the thermal pressure coefficient, by which the pressure rises at fixed volume: 3.44 MPa/K. The full quasi-harmonic approximation, which lets the crystal soften as it swells, runs away by 300 K. Here the full approximation takes each frequency as a straight line in the strain. In our test on seven cubic crystals, a fifth to a third of its rise over the first-order value came from that simplification.", "The lowest third of the modes, at 109 cm⁻¹ on average and with 58% of their kinetic energy on O, have a Grüneisen parameter of 1.35, and add 20.1 × 10⁻⁶/K to the mean coefficient. For the middle third (169 cm⁻¹, 48% on Na) those are 2.16 and 31.1, and for the highest (924 cm⁻¹, 52% on O) 0.06 and 0.3. In our test, a finer set of wavevectors typically moved such a parameter by under 0.1, but by up to 0.4, and a frequency by up to 6%. Modes with a negative Grüneisen parameter cancel 3% of what the rest adds.", "Zero-point motion changes the static crystal's volume by +1.88%, and warming to 300 K by a further +3.40%, which makes 14.03 Å³ per atom. That takes the bulk modulus from the static crystal's 24.2 GPa to 18.8. The heat capacity at 300 K is 18.8 J/(K·mol of atoms) at constant volume, and 20.1 at constant pressure.", "The calculated modes' frequencies follow, in cm⁻¹ at the volume of 0 K, with each one's Grüneisen parameter under an even pressure in brackets. At q = (0, 1/2, 1/2), which stands for 25.0% of the zone: 63 (−1.55), 107 (2.44), 115 (1.74), 136 (1.61), 142 (4.09), 158 (1.54), 168 (1.97), 221 (1.01), 248 (−0.13), 820 (0.11), 1303 (0.10), 1339 (0.09). At the zone-boundary point q = (0, 0, 1), which stands for 25.0% of the zone: 90 (3.55), 91 (1.33), 100 (0.29), 135 (1.27), 137 (0.53), 144 (3.12), 164 (2.85), 203 (1.92), 240 (−0.02), 820 (0.11), 1301 (0.12), 1337 (0.07). At q = (1/2, 0, 1/2), which stands for 25.0% of the zone: 99 (2.43), 104 (3.08), 129 (2.32), 133 (0.35), 149 (1.93), 164 (2.74), 169 (1.41), 181 (1.55), 292 (0.21), 820 (0.11), 1241 (0.07), 1336 (0.07). At q = (1/2, 1/2, 0), which stands for 25.0% of the zone: 81 (0.60), 84 (0.40), 138 (1.30), 149 (0.79), 157 (1.76), 161 (2.97), 173 (2.92), 197 (1.87), 266 (0.13), 819 (0.11), 1262 (0.05), 1334 (0.07). Here q is in the reciprocal axes of the conventional cell.", "In DFT the crystal is stable at the wavevectors that were calculated, near the volume that zero-point motion gives it, and hasn't been tested elsewhere. It is stable throughout the zone in the learned potentials PET-OMAD, PET-MAD and PET-OMat, on structures that the potentials relaxed and DFT didn't. Left out are defects, melting and other changes of phase, and any anharmonicity beyond the modes' shift with strain."], "on_the_method": {"caveats": ["The wavevectors were chosen by the learned potentials PET-OMAD and PET-MAD, which give 59.5 and 41.8 × 10⁻⁶/K for the mean coefficient, on structures that the potentials relaxed and DFT didn't. In our tests such a set typically missed a denser one's mean coefficient by 1%, and one time in ten by 4%.", "The full quasi-harmonic approximation, which lets the crystal soften as it swells, runs away by 300 K. Here the full approximation takes each frequency as a straight line in the strain. In our test on seven cubic crystals, a fifth to a third of its rise over the first-order value came from that simplification.", "For the middle third (169 cm⁻¹, 48% on Na) those are 2.16 and 31.1, and for the highest (924 cm⁻¹, 52% on O) 0.06 and 0.3. In our test, a finer set of wavevectors typically moved such a parameter by under 0.1, but by up to 0.4, and a frequency by up to 6%."]}}, "run_times": {"this_calculation": ["PBEsol single point, 70 runs: from 1 s (4 atoms, 180 k-points) to 9 s (8 atoms, 216 k-points) on 4 vCPUs, summing to 4.9 min.", "PBEsol relaxation (4 atoms, 180 k-points, 6 steps): 5 s on 4 vCPUs (AMD EPYC).", "The learned potential PET-OMAD, relaxation, and quasi-harmonic phonons in supercells (4-atom unit cell): 32 s on 4 vCPUs (Intel Xeon).", "The learned potential PET-MAD, relaxation, and quasi-harmonic phonons in supercells (4-atom unit cell): 55 s on 4 vCPUs (Intel Xeon).", "The learned potential PET-OMat, relaxation, and quasi-harmonic phonons in supercells (4-atom unit cell): 21 s on 4 vCPUs (Intel Xeon).", "Together these used 27 vCPU-minutes."]}}